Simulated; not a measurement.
{"formula": "PuRu2", "space_group": "Fd-3m", "property": "Mössbauer parameters", "of": {"nucleus": "99Ru"}, "method": {"name": "r²SCAN", "program": "dft", "known_error": "In our tests its isomer shifts missed 11 measured ones by 0.06 mm/s on average, of a range of 1.9."}, "notes": ["The parameters are for atoms at rest. Velocities are for the γ ray of 89.4 keV. The coupling is eQVzz, for the excited level's tabulated quadrupole moment Q of +231 mb (Stone, IAEA, INDC(NDS)-0833, 2021).", "The hyperfine field rests on the calculated magnetic order, leaves out its orbital and dipolar parts, which can be as large, and isn't given as a value. In our tests on two oxides, with parallel spins, it was 0.9 and 2.9 times the measured one.", "The isomer shift is against Ru metal, from the density at the nucleus by a straight line that is fitted to the measured shifts of 11 sites. Four of those are complex ions, which we calculated in salts of our own choice. We haven't compared this nucleus's calculated couplings with measured ones.", "Spin–orbit coupling is left out, which can move the gradients at and beside Pu. In our tests it moved some heavy elements' by next to nothing, and Bi's in Bi₂Se₃ by over half.", "The gradients are those of the magnetic state, whose order, uneven filling of the orbitals or slight distortion can give a site a gradient or an asymmetry that the structure's symmetry forbids.", "The remaining notes are on the crystal's structure and ground state.", "A real form can lie above another if it is made at high pressure or temperature. DFT can also misrank two forms, as r²SCAN puts rutile above anatase, and hcp Co above bcc.", "A partly filled 5f shell has several states in r²SCAN, and a calculation can end in one that is up to 0.1 eV per atom above the lowest, with another gap and another ranking of the magnetic orders. In our tests, r²SCAN's volumes for metals with moments on plutonium ran from 6% too small to 10% too large.", "The ground state's moments on plutonium are the spins alone, without the orbital moments that spin–orbit coupling brings. The real moments on plutonium, and their order, may be quite different, and in many such metals they vanish.", "DFT can miss strong correlation in the 5f bands of plutonium, so the real states at the Fermi level may be quite different.", "The magnetic orders were compared without spin–orbit coupling, which is strong on Ru, and can change which is lowest.", "r²SCAN can give a metal moments that are too large, or that the real one lacks, and can choose the wrong order."], "caution": "The crystal's structure or ground state is in some doubt; see the notes after the results.", "values": {"sites": {"Ru": {"isomer_shift_mm_per_s": 0.16, "quadrupole_coupling_mm_per_s": -0.64, "Vzz_1e21_V_per_m2": -8.22, "asymmetry": 0, "Vzz_axis": "along ⟨111⟩", "contact_hyperfine_field_T": null}}}, "structure": {"origin_choice": 2, "cell": {"a": 7.531}, "sites": [["Pu", "8a", 0.125, 0.125, 0.125], ["Ru", "16d", 0.5, 0.5, 0.5]], "relaxed_in": "r²SCAN", "starting_structure": "a measured one from the Crystallography Open Database"}, "ground_state": {"method": "r²SCAN", "program": "dft", "energy_above_hull_meV_per_atom": 15, "magnetic_order": "ferrimagnetic"}, "notes_on_the_results": {"notes": ["At Ru the calculation gives a contact hyperfine field of +8.2 T, counted as positive along the crystal's net spin moment.", "By Löwdin's projections, Ru's d orbitals hold 7.18 electrons, and dxy + dx²−y² − (dxz + dyz)/2 − dz² is +0.11, with z along the axis of Vzz. These counts move charge from anions to cations, so they compare only between sites with like neighbours, and to about 0.03 electron. A positive imbalance makes Vzz more positive, but uneven p orbitals, which aren't counted, often outweigh it.", "The remaining notes are on the crystal's structure and ground state.", "The crystal lies 15 meV per atom above another structure of this formula, one built by analogy with a form of SmRu₂, in space group P6_3/mmc."]}, "run_times": {"this_property": ["r²SCAN single point with electric field gradients (6 atoms, 16×16×16 k-mesh, spin-polarised): 23 s on 16 vCPUs (AMD EPYC).", "r²SCAN single point with electric field gradients (6 atoms, 12×12×12 k-mesh, spin-polarised): 49 s on 4 vCPUs (AMD EPYC).", "r²SCAN single point (6 atoms, 1,024 k-points, spin-polarised): 32 s on 4 vCPUs (AMD EPYC).", "Together these used 12 vCPU-minutes."]}}